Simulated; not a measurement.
{"formula": "BaLa3(BO3)4", "space_group": "R32", "property": "magnetic ground state among collinear orders", "method": {"name": "r²SCAN", "program": "dft", "known_error": "On oxides and halides that come out as metals without a U in our tests, it told rightly whether a magnet has a net moment or is an antiferromagnet in 25 of 44, and gave moments to 32 of 38 that have no magnetic order. Its competing phases and elements may have used one too. Put on one zero, their energies agreed within 0.13 meV per atom in nine of ten, but about one magnetic run in fifty ended in another state."}, "notes": ["The moments are spins alone, and a site's is that within a sphere whose radius is about 0.4 of its atom's shortest bond.", "A label such as O1 counts that element's sites, in the structure's order.", "Without a U, r²SCAN can turn an insulating oxide or halide with moments into a metal.", "r²SCAN can give a metal moments that are too large, or that the real one lacks, and can choose the wrong order."], "caution": "Some of these results are doubtful; see the notes after them.", "values": {"magnetic_order": "ferromagnetic", "kind_of_order_is_decided_in_this_method": false, "net_moment_μB_per_formula_unit": 1.0, "magnetisation_T": 0.039, "site_moments_μB": {"O1": 0.06, "O3": 0.08}, "spin_polarisation_at_fermi_level_percent": -93, "whole_band_gap_of_the_insulating_spin_eV": 4.98, "list_of_orders": [{"order": "parallel spins", "energy_meV_per_magnetic_atom": 0}, {"order": "no moments", "energy_meV_per_magnetic_atom": 7.1}]}, "structure": {"cell": {"a": 10.576, "c": 9.335}, "sites": [["Ba", "3a", 0, 0, 0], ["La", "9d", 0.5307, 0, 0], ["B", "3b", 0, 0, 0.5], ["B", "9e", 0.4672, 0, 0.5], ["O", "9e", 0.5976, 0, 0.5], ["O", "9e", 0.8695, 0, 0.5], ["O", "18f", 0.0058, 0.2039, 0.8199]], "relaxed_in": "r²SCAN", "starting_structure": "a calculated one from the Alexandria database"}, "ground_state": {"method": "r²SCAN", "program": "dft", "energy_above_hull_meV_per_atom": 106}, "notes_on_the_results": {"notes": ["By their coarse meshes of k-points, the list's energies can be several meV off.", "The polarisation is averaged over about 0.1 eV, and is negative since it favours the minority spin.", "The magnetic order is undecided, since a rougher run with opposed spins, which are slight within the atomic spheres, ended near or below parallel spins and wasn't followed up. The values are for the lowest of the other states.", "No state is clearly lower than this one, of those found from eight collinear starts. The list's distances and energies, per magnetic atom, are from rougher runs with fewer k-points, on the structure relaxed from parallel spins. With the two compared states relaxed and with the full k-points, the best other state lies 7.4 meV per magnetic atom higher. One rougher run, whose opposed spins are slight within the atomic spheres, ended 0.5 meV per magnetic atom above parallel spins, and isn't counted among the other states. So parallel spins may lead by less or not at all. The atoms that count as magnetic here are 3/4 of the O.", "The ground state's Fermi level lies about 0.2 eV below a gap of about 4.7 eV, with 1 hole between them for every 20 atoms. A functional without exact exchange, or a high symmetry, can spread out a carrier that the real crystal traps. It is a half-metal, with its gap in the majority spin. The polarisation's average reaches an edge of that gap, so the polarisation isn't a half-metal's 100% in the other spin, and the crystal may only be near one."]}}